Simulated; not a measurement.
{"formula": "Li2NiBr4", "space_group": "Cmmm", "property": "refractive index and optical absorption", "method": {"name": "r²SCAN+U by independent particles, moved to HSE06's gap, without excitons, local fields, phonons or spin–orbit coupling", "program": "dft", "known_error": "We have no test on magnets, and in our tests on 54 other crystals with direct gaps over 1.2 eV, it missed the refractive index measured below the gap by 3% on average."}, "notes": ["In a magnet one shift for all transitions is crude, and those within an ion's own shell, which colour many such crystals, are missing.", "The onsets share the error of HSE06's gap. In our tests on 44 magnetic insulators of 3d metals, HSE06 missed the measured gap, mostly an edge of absorption, by 0.7 eV on average, and was usually too wide.", "The remaining notes are on the crystal's structure and ground state.", "In our tests on five chlorides and bromides, the gap in r²SCAN with a U was up to 1.5 eV too narrow.", "r²SCAN+U can choose the wrong magnetic order, or give one to a crystal that really has none."], "values": {"refractive_index_at_long_wavelengths": 1.9, "electronic_permittivity": 3.6, "refractive_index_at_589_nm": 1.95, "refractive_index_at_589_nm_by_polarisation": {"along a": 1.92, "along b": 1.95, "along c": 1.97}, "birefringence_at_long_wavelengths": 0.036, "birefringence_at_589_nm": 0.043, "abbe_number": 25, "onset_of_direct_absorption_at_1_per_μm_eV": 3.8, "onset_above_band_gap_eV": 0.2, "onset_of_direct_absorption_at_10_per_μm_eV": 4.05, "direct_absorption_at_589_nm_per_μm": 0, "efficiency_of_an_ideal_solar_cell_0.5_μm_thick_by_direct_absorption_percent": 0.2}, "structure": {"cell": {"a": 7.742, "b": 10.854, "c": 3.767}, "sites": [["Li", "4e", 0.25, 0.25, 0], ["Ni", "2c", 0.5, 0, 0.5], ["Br", "4g", 0.2707, 0, 0], ["Br", "4j", 0, 0.2622, 0.5]], "relaxed_in": "r²SCAN+U (U = 2.4 eV on Ni)", "starting_structure": "a calculated one, made by putting other elements into a structure from the Materials Project or the Crystallography Open Database and relaxing it with the learned potential PET-OMat"}, "ground_state": {"method": "r²SCAN+U", "program": "dft", "energy_above_hull_meV_per_atom": 9, "magnetic_order": "antiferromagnetic"}, "notes_on_the_results": {"notes": ["Every transition is moved up by 0.92 eV, which makes the least direct gap 3.74 eV, as in HSE06. The band gap in HSE06 is 3.60 eV, and without phonons nothing is absorbed between the two.", "The transition across r²SCAN+U's least direct gap is weak: its Kane energy 2|p|²/m is 0.01 eV, as a mean over polarisations (0.00 along a, 0.00 along b and 0.04 along c). No transition at that point up to 3.0 eV higher has a mean Kane energy of 1 eV.", "The polarisations' onsets lie close together: their spread, from where one reaches 1 per μm to where all do, is 0.08 eV.", "Up to 11 eV, the mean ε₂, smoothed by 0.1 eV, has 5 peaks, of which the lowest in energy and the most prominent are 1.8 at 4.3 eV, 1.2 at 6.9 eV, 5.9 at 8.4 eV and 6.3 at 9.6 eV."]}, "run_times": {"this_property": ["HSE06 single point with band energies (14 atoms, 30 k-points, bands at 12 k-points, spin-polarised): 19 s on 16 vCPUs (AMD EPYC).", "r²SCAN+U single point with independent-particle optics (14 atoms, 120 k-points, 60-point k-mesh for the optics, 122 bands, k·p interpolation between the k-points, spin-polarised): 49 s on 16 vCPUs (Intel Xeon).", "r²SCAN+U single point with independent-particle optics (14 atoms, 120 k-points, 1 k-point for the optics, 38 empty bands, spin-polarised): 11 s on 16 vCPUs (AMD EPYC).", "Together these used 21 vCPU-minutes."]}}